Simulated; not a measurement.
{"material": "amorphous B₀.₈Sc₀.₂O₁.₅ on Ge", "family": "amorphous insulators on silicon, germanium and other cubic channels", "design": {"channel": "Ge", "host": "B", "guest": "Sc", "share": 0.2, "nitrogen": 0}, "what": "one periodic stack of amorphous B₀.₈Sc₀.₂O₁.₅ and Ge(001), with two interfaces", "formula": "Sc12B48Ge88O106", "method": "A stack is periodic, with two abrupt interfaces on Ge(001), and has no native oxide, interlayer, hydrogen or fixed charge. The insulator has just enough extra anions to take the electrons of the faces' cut bonds. The insulator was melted and quenched between the faces by the learned potential PET-MAD, with every mass set to 25 u, under restraints that keep the channel whole, its back bonds free of anions, the anions apart and the film unpolarised. Then r²SCAN relaxed it for up to about eight steps at one k-point, with the channel's inner planes held, and lined up the two sides by the potentials at their atoms. The insulator's edges are medians over 6 cells of the glass alone, which PET-MAD quenched and r²SCAN relaxed. They are from PBE0 with 1/ε∞ of exact exchange, in one snapshot of PET-MAD's zero-point and 300 K vibrations. The channel's edges are HSE06's at r²SCAN's lattice, with the valence edge raised as spin–orbit coupling raises r²SCAN's. The code is our DFT code, but for the channel's lattice and spin–orbit shift and the glass's ε∞, which are VASP's.", "check_against_measurements": {"summary": "This method failed its check, against internal photoemission from one group on 12 channels and photoemission from seven groups on silicon. Between channels, a change in the insulator's conduction edge over the channel's valence edge was 0.68 eV off (root mean square), where 0.5 was allowed and predicting no change gives 0.70. A change of insulator was 0.69 eV off for electrons, against 0.64, and 0.87 for holes, against 0.92. Without silica, both were about twice as far off as predicting no change. Against internal photoemission, the conduction edges of insulators other than silica lay 0.5 eV too low on silicon, on average, and 0.5 eV too high on germanium. Barriers for holes were 0.7 eV too high on average, and Al₂O₃'s and HfO₂'s on silicon 0.9 to 2.3 eV too high. Nine of the alloy channels weren't compared, SiGe among them. The channel's gap, which the barrier for electrons subtracts, is unchecked, as are the density, the permittivity and the bonds.", "properties": {}}, "caveats": ["The potential feels no long-range field, and it sets where the ions near the interface end up, and so the interface's dipole. Melting eight pairs again in r²SCAN moved their mean barriers by up to 0.7 eV, and the standard errors leave that out.", "A stack has a gap if r²SCAN gives it over 0.3 eV at its one k-point. The others are averaged in, and the mean is unsound if they are the majority.", "By our own rule, a cell is partly crystallised if its cations' strongest Bragg peak is over half a perfect crystal's. Glassy ones have 0.15 to 0.4 of it, and some lie between.", "The hybrid's gaps of these glasses can miss those of real films by about 2 eV either way. Silica's is 9.9 eV against a measured 8.9 (Afanas'ev and Stesmans, 2000)."], "this_stack": {"electron_barrier_ev": 4.297, "hole_barrier_ev": 3.869, "r2scan_gap_at_one_k_point_ev": 0.697}, "mean_of_all_stacks": {"electron_barrier_ev": 4.499, "hole_barrier_ev": 3.667, "percent_with_a_gap": 80.0}, "partly_crystallised": false, "strongest_bragg_peak_of_the_cations": 0.189, "mean_atom_of_the_channel_faces": {"bonds_to_insulator_anions": 2.0, "bonds_to_insulator_cations": 0.0, "bonds_along_the_face": 0.0, "share_with_under_four_bonds": 0.062}, "largest_force_left_ev_angstrom": 0.121, "quench_ps": 13.8, "structure_from_learned_potential": {"lattice_angstrom": [[11.361, 0.0, 0.0], [0.0, 11.361, 0.0], [0.0, 0.0, 34.068]], "sites_fractional": [["Ge", 0.0164, 0.0133, 0.4173], ["Ge", 0.2346, 0.2214, 0.4149], ["Ge", 0.0282, 0.5388, 0.4188], ["Ge", 0.2377, 0.7376, 0.4119], ["Ge", 0.5187, 0.0114, 0.4176], ["Ge", 0.7213, 0.2265, 0.4177], ["Ge", 0.511, 0.5054, 0.4234], ["Ge", 0.7325, 0.729, 0.4189], ["Ge", 0.1268, 0.3786, 0.3794], ["Ge", 0.3772, 0.1178, 0.3744], ["Ge", 0.12, 0.8732, 0.3737], ["Ge", 0.3812, 0.6172, 0.3769], ["Ge", 0.6239, 0.3767, 0.3773], ["Ge", 0.8707, 0.1232, 0.3775], ["Ge", 0.6295, 0.8742, 0.3758], ["Ge", 0.8771, 0.6262, 0.3755], ["Ge", 0.9981, 0.2529, 0.3365], ["Ge", 0.2492, 0.9971, 0.3334], ["Ge", 0.9963, 0.7508, 0.3329], ["Ge", 0.251, 0.4979, 0.3351], ["Ge", 0.4993, 0.2515, 0.3347], ["Ge", 0.7516, 0.0, 0.3341], ["Ge", 0.4996, 0.749, 0.3351], ["Ge", 0.7509, 0.4973, 0.3349], ["Ge", 0.125, 0.125, 0.2918], ["Ge", 0.375, 0.375, 0.2918], ["Ge", 0.125, 0.625, 0.2918], ["Ge", 0.375, 0.875, 0.2918], ["Ge", 0.625, 0.125, 0.2918], ["Ge", 0.875, 0.375, 0.2918], ["Ge", 0.625, 0.625, 0.2918], ["Ge", 0.875, 0.875, 0.2918], ["Ge", 0.0, 0.0, 0.2501], ["Ge", 0.25, 0.25, 0.2501], ["Ge", 0.0, 0.5, 0.2501], ["Ge", 0.25, 0.75, 0.2501], ["Ge", 0.5, 0.0, 0.2501], ["Ge", 0.75, 0.25, 0.2501], ["Ge", 0.5, 0.5, 0.2501], ["Ge", 0.75, 0.75, 0.2501], ["Ge", 0.125, 0.375, 0.2084], ["Ge", 0.375, 0.125, 0.2084], ["Ge", 0.125, 0.875, 0.2084], ["Ge", 0.375, 0.625, 0.2084], ["Ge", 0.625, 0.375, 0.2084], ["Ge", 0.875, 0.125, 0.2084], ["Ge", 0.625, 0.875, 0.2084], ["Ge", 0.875, 0.625, 0.2084], ["Ge", 0.0, 0.25, 0.1667], ["Ge", 0.25, 0.0, 0.1667], ["Ge", 0.0, 0.75, 0.1667], ["Ge", 0.25, 0.5, 0.1667], ["Ge", 0.5, 0.25, 0.1667], ["Ge", 0.75, 0.0, 0.1667], ["Ge", 0.5, 0.75, 0.1667], ["Ge", 0.75, 0.5, 0.1667], ["Ge", 0.125, 0.125, 0.1251], ["Ge", 0.375, 0.375, 0.1251], ["Ge", 0.125, 0.625, 0.1251], ["Ge", 0.375, 0.875, 0.1251], ["Ge", 0.625, 0.125, 0.1251], ["Ge", 0.875, 0.375, 0.1251], ["Ge", 0.625, 0.625, 0.1251], ["Ge", 0.875, 0.875, 0.1251], ["Ge", 0.006, 0.994, 0.0841], ["Ge", 0.2537, 0.2479, 0.0818], ["Ge", 0.0007, 0.4985, 0.0843], ["Ge", 0.2567, 0.744, 0.0844], ["Ge", 0.4993, 0.001, 0.0805], ["Ge", 0.7552, 0.2449, 0.081], ["Ge", 0.5078, 0.4888, 0.0827], ["Ge", 0.7504, 0.7509, 0.0827], ["Ge", 0.1272, 0.3778, 0.0439], ["Ge", 0.373, 0.1233, 0.0363], ["Ge", 0.1278, 0.8628, 0.0446], ["Ge", 0.3854, 0.6208, 0.0448], ["Ge", 0.6298, 0.3639, 0.0369], ["Ge", 0.8896, 0.1182, 0.0413], ["Ge", 0.6261, 0.8742, 0.0391], ["Ge", 0.8788, 0.622, 0.0434], ["Ge", 0.0061, 0.2569, 0.0009], ["Ge", 0.2426, 0.9824, 0.0006], ["Ge", 0.005, 0.7436, 0.0004], ["Ge", 0.2474, 0.5103, 0.0051], ["Ge", 0.5181, 0.2242, 0.9912], ["Ge", 0.7892, 0.967, 0.0019], ["Ge", 0.5169, 0.7251, 0.9997], ["Ge", 0.736, 0.5246, 0.0019], ["O", 0.4846, 0.7546, 0.7857], ["O", 0.1414, 0.022, 0.9637], ["O", 0.1903, 0.2979, 0.7496], ["O", 0.8119, 0.9111, 0.6723], ["O", 0.7693, 0.0675, 0.5844], ["O", 0.8179, 0.136, 0.7612], ["O", 0.2136, 0.6043, 0.8514], ["O", 0.149, 0.4073, 0.6527], ["O", 0.9907, 0.2409, 0.7573], ["O", 0.1514, 0.0803, 0.585], ["O", 0.159, 0.244, 0.5418], ["B", 0.7315, 0.0671, 0.7615], ["B", 0.1553, 0.5362, 0.8787], ["O", 0.8028, 0.5875, 0.72], ["O", 0.102, 0.0397, 0.8371], ["B", 0.0675, 0.0285, 0.8757], ["B", 0.3715, 0.7333, 0.7896], ["B", 0.76, 0.8365, 0.6468], ["B", 0.2938, 0.6386, 0.7167], ["B", 0.3836, 0.6635, 0.6121], ["Sc", 0.8739, 0.2961, 0.6531], ["O", 0.825, 0.264, 0.5976], ["B", 0.2555, 0.202, 0.76], ["O", 0.2871, 0.7565, 0.7185], ["O", 0.1377, 0.6398, 0.4362], ["Sc", 0.5019, 0.6507, 0.5267], ["O", 0.1522, 0.9047, 0.7393], ["B", 0.8641, 0.4025, 0.9484], ["O", 0.764, 0.3006, 0.4608], ["B", 0.1835, 0.3332, 0.8532], ["B", 0.7687, 0.7606, 0.865], ["O", 0.4031, 0.5916, 0.705], ["O", 0.898, 0.7774, 0.7203], ["B", 0.3382, 0.7876, 0.9536], ["O", 0.4219, 0.7697, 0.4971], ["O", 0.6124, 0.1135, 0.9713], ["B", 0.6621, 0.0505, 0.9406], ["O", 0.3444, 0.8895, 0.9766], ["B", 0.5528, 0.2764, 0.7938], ["O", 0.2212, 0.1211, 0.7869], ["O", 0.5193, 0.8014, 0.6643], ["B", 0.1133, 0.9462, 0.7034], ["O", 0.3323, 0.6188, 0.795], ["O", 0.9516, 0.5041, 0.4615], ["O", 0.8031, 0.5088, 0.9552], ["O", 0.3354, 0.5601, 0.6213], ["O", 0.4444, 0.2718, 0.8116], ["O", 0.6652, 0.6989, 0.5392], ["O", 0.8184, 0.6107, 0.5015], ["O", 0.0383, 0.2292, 0.6603], ["B", 0.7516, 0.3545, 0.8088], ["O", 0.1371, 0.5458, 0.7895], ["O", 0.6122, 0.6354, 0.4257], ["Sc", 0.6304, 0.8355, 0.7942], ["O", 0.7388, 0.721, 0.6533], ["Sc", 0.7378, 0.429, 0.722], ["O", 0.9892, 0.5277, 0.5302], ["B", 0.4627, 0.4903, 0.7165], ["Sc", 0.6002, 0.6754, 0.6943], ["O", 0.5138, 0.3665, 0.6276], ["O", 0.445, 0.729, 0.9536], ["O", 0.2433, 0.7466, 0.9348], ["O", 0.4777, 0.6772, 0.5856], ["O", 0.4934, 0.4216, 0.855], ["B", 0.8438, 0.2605, 0.4888], ["O", 0.655, 0.2789, 0.8136], ["O", 0.7362, 0.7405, 0.8285], ["O", 0.5984, 0.9381, 0.8417], ["O", 0.595, 0.5528, 0.6443], ["O", 0.4796, 0.3001, 0.948], ["O", 0.6517, 0.9925, 0.7626], ["B", 0.6988, 0.9936, 0.6039], ["O", 0.3008, 0.3387, 0.5845], ["B", 0.7432, 0.1894, 0.5815], ["B", 0.9017, 0.8787, 0.6985], ["O", 0.8998, 0.1554, 0.4795], ["Sc", 0.9038, 0.42, 0.5656], ["B", 0.2262, 0.5911, 0.812], ["O", 0.6156, 0.1224, 0.4354], ["O", 0.3038, 0.3318, 0.8587], ["O", 0.1256, 0.5776, 0.9143], ["O", 0.5124, 0.4621, 0.5442], ["O", 0.2529, 0.2336, 0.6593], ["O", 0.0451, 0.4381, 0.7401], ["B", 0.4818, 0.0456, 0.6196], ["Sc", 0.7888, 0.5109, 0.8855], ["O", 0.1187, 0.1264, 0.427], ["O", 0.9931, 0.9533, 0.6981], ["O", 0.3426, 0.7668, 0.6289], ["O", 0.0333, 0.7388, 0.9485], ["B", 0.1501, 0.1362, 0.8193], ["O", 0.4064, 0.9615, 0.6366], ["O", 0.8386, 0.2819, 0.71], ["O", 0.4251, 0.4794, 0.9181], ["B", 0.191, 0.3227, 0.5699], ["O", 0.8072, 0.3481, 0.772], ["Sc", 0.6558, 0.667, 0.6026], ["B", 0.4022, 0.8477, 0.4682], ["B", 0.1136, 0.1182, 0.941], ["O", 0.4084, 0.3739, 0.4316], ["O", 0.8597, 0.321, 0.5216], ["O", 0.7693, 0.9985, 0.9504], ["B", 0.1296, 0.5188, 0.7504], ["O", 0.6948, 0.7549, 0.7378], ["B", 0.0711, 0.3233, 0.7499], ["B", 0.4125, 0.342, 0.8429], ["O", 0.0949, 0.3896, 0.585], ["O", 0.2022, 0.5638, 0.7222], ["O", 0.0442, 0.0752, 0.5252], ["O", 0.3053, 0.8403, 0.4436], ["O", 0.8883, 0.853, 0.9857], ["B", 0.4087, 0.3998, 0.9465], ["O", 0.0858, 0.2235, 0.9581], ["O", 0.5997, 0.0327, 0.6224], ["O", 0.186, 0.9827, 0.6752], ["B", 0.425, 0.8404, 0.6449], ["Sc", 0.4855, 0.2891, 0.5732], ["B", 0.6064, 0.4315, 0.644], ["B", 0.7591, 0.622, 0.5361], ["O", 0.1211, 0.4237, 0.8687], ["B", 0.9802, 0.0732, 0.4918], ["B", 0.9259, 0.5479, 0.4983], ["O", 0.4227, 0.1359, 0.6035], ["B", 0.1178, 0.131, 0.5511], ["O", 0.4786, 0.9412, 0.4621], ["O", 0.9928, 0.9439, 0.8885], ["O", 0.7004, 0.3816, 0.6624], ["O", 0.9907, 0.9755, 0.467], ["O", 0.1527, 0.6155, 0.9833], ["O", 0.8781, 0.3748, 0.9114], ["O", 0.7787, 0.5612, 0.5708], ["O", 0.7266, 0.8737, 0.609], ["B", 0.4398, 0.2822, 0.7348], ["Sc", 0.3368, 0.4017, 0.6409], ["O", 0.5749, 0.5096, 0.726], ["B", 0.8685, 0.2513, 0.7495], ["O", 0.7832, 0.4338, 0.8345], ["O", 0.5087, 0.519, 0.4788], ["Sc", 0.2481, 0.0716, 0.6318], ["O", 0.9512, 0.4453, 0.6288], ["O", 0.5502, 0.2842, 0.7525], ["B", 0.4945, 0.4314, 0.5066], ["B", 0.239, 0.8296, 0.7478], ["O", 0.6347, 0.6329, 0.9874], ["B", 0.0656, 0.4218, 0.6231], ["O", 0.6144, 0.029, 0.9051], ["O", 0.2965, 0.2295, 0.463], ["O", 0.6407, 0.2257, 0.5659], ["O", 0.6214, 0.5222, 0.8973], ["Sc", 0.8992, 0.8434, 0.9207], ["B", 0.3855, 0.3085, 0.464], ["B", 0.1428, 0.2801, 0.6604], ["O", 0.1134, 0.1109, 0.9016], ["O", 0.1261, 0.2472, 0.8333], ["O", 0.3239, 0.4093, 0.9751], ["O", 0.4481, 0.3211, 0.4993], ["B", 0.6464, 0.9452, 0.8765], ["O", 0.7364, 0.8631, 0.8876], ["O", 0.8892, 0.3447, 0.9835], ["B", 0.8012, 0.7053, 0.727], ["O", 0.8443, 0.6935, 0.8877], ["B", 0.1459, 0.6682, 0.9417], ["B", 0.5166, 0.4764, 0.8903], ["O", 0.2836, 0.8186, 0.7845], ["O", 0.4097, 0.3809, 0.7112], ["O", 0.3646, 0.1932, 0.7417]]}, "structure_after_r2scan": {"lattice_angstrom": [[11.361, 0.0, 0.0], [0.0, 11.361, 0.0], [0.0, 0.0, 34.068]], "sites_fractional": [["Ge", 0.0171, 0.0128, 0.415], ["Ge", 0.2314, 0.2219, 0.4126], ["Ge", 0.0306, 0.5342, 0.4182], ["Ge", 0.2318, 0.7383, 0.4109], ["Ge", 0.5129, 0.0162, 0.4163], ["Ge", 0.7217, 0.2245, 0.4175], ["Ge", 0.5063, 0.504, 0.4209], ["Ge", 0.7203, 0.7208, 0.4049], ["Ge", 0.1276, 0.3791, 0.3784], ["Ge", 0.3739, 0.1199, 0.3732], ["Ge", 0.1192, 0.8731, 0.3724], ["Ge", 0.3771, 0.6197, 0.3771], ["Ge", 0.625, 0.3752, 0.378], ["Ge", 0.87, 0.1225, 0.3774], ["Ge", 0.6212, 0.883, 0.373], ["Ge", 0.8839, 0.6202, 0.3735], ["Ge", 0.9979, 0.2524, 0.3358], ["Ge", 0.2489, 0.9966, 0.3323], ["Ge", 0.9965, 0.7515, 0.3315], ["Ge", 0.251, 0.4986, 0.3342], ["Ge", 0.5, 0.2521, 0.3341], ["Ge", 0.7531, 0.0017, 0.3327], ["Ge", 0.4966, 0.7469, 0.3339], ["Ge", 0.7485, 0.4952, 0.3339], ["Ge", 0.125, 0.125, 0.2918], ["Ge", 0.375, 0.375, 0.2918], ["Ge", 0.125, 0.625, 0.2918], ["Ge", 0.375, 0.875, 0.2918], ["Ge", 0.625, 0.125, 0.2918], ["Ge", 0.875, 0.375, 0.2918], ["Ge", 0.625, 0.625, 0.2918], ["Ge", 0.875, 0.875, 0.2918], ["Ge", 0.0, 0.0, 0.2501], ["Ge", 0.25, 0.25, 0.2501], ["Ge", 0.0, 0.5, 0.2501], ["Ge", 0.25, 0.75, 0.2501], ["Ge", 0.5, 0.0, 0.2501], ["Ge", 0.75, 0.25, 0.2501], ["Ge", 0.5, 0.5, 0.2501], ["Ge", 0.75, 0.75, 0.2501], ["Ge", 0.125, 0.375, 0.2084], ["Ge", 0.375, 0.125, 0.2084], ["Ge", 0.125, 0.875, 0.2084], ["Ge", 0.375, 0.625, 0.2084], ["Ge", 0.625, 0.375, 0.2084], ["Ge", 0.875, 0.125, 0.2084], ["Ge", 0.625, 0.875, 0.2084], ["Ge", 0.875, 0.625, 0.2084], ["Ge", 0.0, 0.25, 0.1667], ["Ge", 0.25, 0.0, 0.1667], ["Ge", 0.0, 0.75, 0.1667], ["Ge", 0.25, 0.5, 0.1667], ["Ge", 0.5, 0.25, 0.1667], ["Ge", 0.75, 0.0, 0.1667], ["Ge", 0.5, 0.75, 0.1667], ["Ge", 0.75, 0.5, 0.1667], ["Ge", 0.125, 0.125, 0.1251], ["Ge", 0.375, 0.375, 0.1251], ["Ge", 0.125, 0.625, 0.1251], ["Ge", 0.375, 0.875, 0.1251], ["Ge", 0.625, 0.125, 0.1251], ["Ge", 0.875, 0.375, 0.1251], ["Ge", 0.625, 0.625, 0.1251], ["Ge", 0.875, 0.875, 0.1251], ["Ge", 0.0031, 0.9986, 0.0835], ["Ge", 0.2515, 0.2516, 0.0821], ["Ge", 0.9993, 0.4977, 0.0841], ["Ge", 0.2522, 0.7475, 0.0847], ["Ge", 0.4998, 0.0038, 0.0828], ["Ge", 0.7513, 0.2496, 0.0814], ["Ge", 0.5053, 0.4904, 0.0829], ["Ge", 0.7472, 0.7547, 0.0836], ["Ge", 0.1201, 0.3736, 0.0414], ["Ge", 0.3824, 0.1315, 0.0398], ["Ge", 0.1295, 0.8711, 0.0433], ["Ge", 0.377, 0.6193, 0.0457], ["Ge", 0.6291, 0.3709, 0.0363], ["Ge", 0.8814, 0.1238, 0.0408], ["Ge", 0.6188, 0.8769, 0.0403], ["Ge", 0.8765, 0.628, 0.0448], ["Ge", 0.9888, 0.2593, 0.9979], ["Ge", 0.2561, 0.9986, 0.0048], ["Ge", 0.9941, 0.7573, 0.0028], ["Ge", 0.2365, 0.5145, 0.0053], ["Ge", 0.5167, 0.2333, 0.9915], ["Ge", 0.7749, 0.9754, 0.003], ["Ge", 0.5067, 0.7291, 0.0027], ["Ge", 0.7297, 0.5373, 0.0037], ["O", 0.4864, 0.8241, 0.7764], ["O", 0.1536, 0.0968, 0.9833], ["O", 0.1841, 0.3539, 0.7662], ["O", 0.8032, 0.9223, 0.6629], ["O", 0.7456, 0.0763, 0.5885], ["O", 0.8165, 0.1887, 0.7736], ["O", 0.2336, 0.6479, 0.8598], ["O", 0.1333, 0.4252, 0.6522], ["O", 0.9849, 0.2979, 0.7617], ["O", 0.1347, 0.1013, 0.5848], ["O", 0.1456, 0.2571, 0.5392], ["B", 0.7828, 0.0868, 0.765], ["B", 0.1638, 0.5718, 0.8809], ["O", 0.791, 0.5968, 0.7121], ["O", 0.107, 0.061, 0.8447], ["B", 0.0795, 0.0376, 0.8834], ["B", 0.3774, 0.7987, 0.7874], ["B", 0.7488, 0.8452, 0.6391], ["B", 0.2825, 0.6774, 0.7166], ["B", 0.3732, 0.6763, 0.6086], ["Sc", 0.8571, 0.31, 0.656], ["O", 0.8084, 0.2696, 0.6009], ["B", 0.2416, 0.2485, 0.7693], ["O", 0.2725, 0.7949, 0.7162], ["O", 0.1327, 0.641, 0.4362], ["Sc", 0.4892, 0.6556, 0.5232], ["O", 0.1337, 0.9396, 0.7374], ["B", 0.8629, 0.4252, 0.9503], ["O", 0.7611, 0.2951, 0.4617], ["B", 0.1863, 0.3641, 0.8597], ["B", 0.7676, 0.7842, 0.8626], ["O", 0.3879, 0.6282, 0.7025], ["O", 0.8897, 0.7862, 0.71], ["B", 0.3292, 0.8131, 0.9556], ["O", 0.4071, 0.7727, 0.4939], ["O", 0.6062, 0.1232, 0.9688], ["B", 0.6593, 0.0642, 0.938], ["O", 0.3446, 0.9273, 0.9698], ["B", 0.5334, 0.3275, 0.7948], ["O", 0.2107, 0.1597, 0.7939], ["O", 0.5096, 0.8251, 0.6604], ["B", 0.0909, 0.971, 0.701], ["O", 0.3507, 0.6926, 0.8053], ["O", 0.9468, 0.4945, 0.4587], ["O", 0.8019, 0.5314, 0.9574], ["O", 0.3213, 0.5753, 0.6184], ["O", 0.4267, 0.3295, 0.8135], ["O", 0.6557, 0.6934, 0.5345], ["O", 0.8046, 0.5941, 0.4977], ["O", 0.0233, 0.2487, 0.6629], ["B", 0.7399, 0.3983, 0.8104], ["O", 0.1493, 0.6314, 0.7971], ["O", 0.6112, 0.6374, 0.4251], ["Sc", 0.6485, 0.862, 0.7888], ["O", 0.7267, 0.731, 0.6478], ["Sc", 0.7127, 0.4472, 0.7213], ["O", 0.9756, 0.5162, 0.5278], ["B", 0.4433, 0.525, 0.7141], ["Sc", 0.5891, 0.6972, 0.6902], ["O", 0.4948, 0.3766, 0.6263], ["O", 0.4285, 0.7437, 0.9582], ["O", 0.2258, 0.7759, 0.9415], ["O", 0.4677, 0.6842, 0.582], ["O", 0.4932, 0.4523, 0.8633], ["B", 0.8389, 0.249, 0.4893], ["O", 0.6363, 0.3327, 0.8136], ["O", 0.7296, 0.7582, 0.8271], ["O", 0.6286, 0.984, 0.8331], ["O", 0.5822, 0.5614, 0.6421], ["O", 0.4705, 0.3118, 0.9497], ["O", 0.7467, 0.9863, 0.757], ["B", 0.6682, 0.9874, 0.5912], ["O", 0.2843, 0.354, 0.5826], ["B", 0.7251, 0.1978, 0.5843], ["B", 0.8869, 0.8934, 0.6916], ["O", 0.895, 0.1459, 0.4777], ["Sc", 0.8902, 0.4139, 0.5651], ["B", 0.2442, 0.6588, 0.8203], ["O", 0.6125, 0.1231, 0.4342], ["O", 0.3049, 0.3598, 0.8689], ["O", 0.1281, 0.5964, 0.9175], ["O", 0.498, 0.4697, 0.5416], ["O", 0.2384, 0.2515, 0.6591], ["O", 0.0417, 0.4999, 0.7581], ["B", 0.4524, 0.0444, 0.6033], ["Sc", 0.7897, 0.5387, 0.8895], ["O", 0.1105, 0.1333, 0.4241], ["O", 0.97, 0.9765, 0.6967], ["O", 0.3354, 0.7817, 0.6245], ["O", 0.0198, 0.7474, 0.951], ["B", 0.1494, 0.1629, 0.8288], ["O", 0.392, 0.9787, 0.6318], ["O", 0.8279, 0.3071, 0.7138], ["O", 0.4332, 0.5055, 0.9275], ["B", 0.175, 0.3333, 0.5686], ["O", 0.7938, 0.397, 0.7731], ["Sc", 0.6456, 0.6675, 0.5982], ["B", 0.3934, 0.8525, 0.4653], ["B", 0.1115, 0.1302, 0.9471], ["O", 0.4014, 0.3758, 0.4294], ["O", 0.8531, 0.3013, 0.5237], ["O", 0.7572, 0.9997, 0.9505], ["B", 0.1309, 0.5802, 0.7616], ["O", 0.6916, 0.7656, 0.7327], ["B", 0.0658, 0.383, 0.7626], ["B", 0.4078, 0.3808, 0.85], ["O", 0.077, 0.3922, 0.5854], ["O", 0.1994, 0.6011, 0.7293], ["O", 0.0487, 0.0772, 0.5218], ["O", 0.2982, 0.8497, 0.4401], ["O", 0.878, 0.864, 0.9877], ["B", 0.4014, 0.4125, 0.9493], ["O", 0.0254, 0.2139, 0.9495], ["O", 0.5497, 0.9978, 0.5861], ["O", 0.1623, 0.9988, 0.6713], ["B", 0.4147, 0.858, 0.6404], ["Sc", 0.47, 0.3002, 0.5709], ["B", 0.5878, 0.4396, 0.6433], ["B", 0.7461, 0.612, 0.5321], ["O", 0.1277, 0.4665, 0.8646], ["B", 0.9815, 0.0691, 0.4893], ["B", 0.9143, 0.5357, 0.4954], ["O", 0.399, 0.1465, 0.5949], ["B", 0.1083, 0.1434, 0.5489], ["O", 0.4755, 0.9413, 0.46], ["O", 0.9915, 0.9643, 0.8942], ["O", 0.677, 0.3866, 0.6635], ["O", 0.9958, 0.9716, 0.4647], ["O", 0.1458, 0.6288, 0.9864], ["O", 0.8849, 0.4031, 0.9133], ["O", 0.7639, 0.5541, 0.5674], ["O", 0.7081, 0.8744, 0.6014], ["B", 0.4165, 0.323, 0.7362], ["Sc", 0.3197, 0.4177, 0.6386], ["O", 0.556, 0.54, 0.7236], ["B", 0.8625, 0.2987, 0.7543], ["O", 0.7818, 0.4634, 0.8386], ["O", 0.5026, 0.5226, 0.4761], ["Sc", 0.2341, 0.0899, 0.6307], ["O", 0.9336, 0.4546, 0.6283], ["O", 0.5277, 0.3266, 0.7533], ["B", 0.4858, 0.4362, 0.504], ["B", 0.2283, 0.872, 0.745], ["O", 0.6253, 0.6416, 0.9883], ["B", 0.0481, 0.432, 0.6229], ["O", 0.6255, 0.0591, 0.8999], ["O", 0.295, 0.2277, 0.4608], ["O", 0.6263, 0.2395, 0.5675], ["O", 0.6228, 0.5605, 0.9025], ["Sc", 0.8895, 0.8614, 0.9228], ["B", 0.3815, 0.309, 0.4618], ["B", 0.1282, 0.2981, 0.6613], ["O", 0.1496, 0.0878, 0.9123], ["O", 0.127, 0.2676, 0.8472], ["O", 0.3027, 0.4129, 0.9725], ["O", 0.4439, 0.3242, 0.4969], ["B", 0.6623, 0.9809, 0.8701], ["O", 0.7403, 0.8906, 0.8832], ["O", 0.8791, 0.3637, 0.9853], ["B", 0.7953, 0.7145, 0.7191], ["O", 0.8411, 0.7183, 0.8866], ["B", 0.1378, 0.6857, 0.9459], ["B", 0.5198, 0.5082, 0.8982], ["O", 0.2821, 0.8734, 0.7803], ["O", 0.3879, 0.4157, 0.7099], ["O", 0.3406, 0.2365, 0.7454]]}, "definitions": "The barrier for holes is the channel's valence edge less the insulator's, and that for electrons is the insulator's conduction edge less the channel's. By our own rule, the glass's valence edge passes over one filled level for every 20 anions, which in oxides usually puts it 0.2 to 0.7 eV under the highest, and with nitrogen can put it further. Its conduction edge passes over up to as many empty levels that are spread over fewer than ten atoms.", "run_times": ["r²SCAN and HSE06 on the channel's crystal in our DFT code (8 atoms): 44 s on 16 vCPUs (Intel Xeon).", "melt, quench and vibrations of the glass with PET-MAD, 6 runs (125 atoms): 2,431 to 2,560 s each on 4 vCPUs (AMD EPYC).", "r²SCAN relaxation of the glass in our DFT code, 6 runs (125 atoms): 290 to 943 s each on 16 vCPUs (AMD EPYC).", "levels of the glass in our DFT code, once with HSE06 and twice with dielectric-dependent PBE0, 6 runs (125 atoms): 259 to 428 s each on 16 vCPUs (AMD EPYC, Intel Xeon).", "melt and quench of the insulator on the channel with PET-MAD, 10 runs (254 atoms): 659 to 2,481 s each on 16 vCPUs (AMD EPYC, Intel Xeon).", "r²SCAN relaxation of the stack in our DFT code, 10 runs (254 atoms): 330 to 753 s each on 16 vCPUs (AMD EPYC, Intel Xeon)."]}